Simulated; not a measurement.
{"formula": "LiLaEuS3", "space_group": "C2/m", "property": "plasma frequency and Fermi velocity", "method": {"name": "r²SCAN", "program": "The DFT code and BoltzTraP2 26.3.1", "known_error": "In our tests on 28 metals, its plasma frequencies missed the measured ones by 13% in the median and were mostly too high, most of all in the magnets Fe and FeSn, at 1.7 and 2.6 times the measured."}, "notes": ["BoltzTraP2 interpolated the bands from 314 irreducible k-points. The sums over the Fermi surface are at 300 K, without spin–orbit coupling. The plasma frequency is Drude's, unscreened. All electrons are taken to have one mean free path λ, which isn't calculated. Correlations that make electrons heavier are left out.", "r²SCAN puts europium's filled 4f states too high, so the real crystal may be a semiconductor, with no Fermi surface.", "These are the figures of the magnetic order that is given, and can change much with that order.", "The remaining notes are on the crystal's structure and ground state.", "r²SCAN can make the volume of a compound of divalent Eu 5% too small.", "r²SCAN can choose the wrong magnetic order in a metal."], "caution": "Some of these results are doubtful; see the notes after them.", "structure": {"cell": {"a": 17.512, "b": 4.043, "c": 8.347, "beta": 104.33}, "sites": [["Li", "4i", 0.0066, 0, 0.3023], ["La", "4i", 0.3333, 0, 0.3992], ["Eu", "4i", 0.3694, 0, 0.9327], ["S", "2a", 0, 0, 0], ["S", "2d", 0, 0.5, 0.5], ["S", "4i", 0.1637, 0, 0.3477], ["S", "4i", 0.1763, 0, 0.8414]], "relaxed_in": "r²SCAN", "starting_structure": "a calculated one from the Open Quantum Materials Database"}, "values": {"plasma_frequency_eV": 0.6, "rms_fermi_velocity_1e5_m_per_s": 1.17, "resistivity_times_mean_free_path_1e-16_ohm_m2": 304, "lowest_plasma_frequency_eV": 0.47, "highest_plasma_frequency_eV": 0.75, "resistivity_times_mean_free_path_along_best_axis_1e-16_ohm_m2": 193, "resistivity_times_mean_free_path_along_worst_axis_1e-16_ohm_m2": 498}, "ground_state": {"method": "r²SCAN", "program": "dft", "energy_above_hull_meV_per_atom": 50, "magnetic_order": "antiferromagnetic", "kind_of_order_is_decided_in_this_method": false}, "notes_on_the_results": {"notes": ["The plasma frequency is 0.75 eV along b, 0.55 at 23° from c and 0.47 at 10° from [101], with a root mean square of 0.60. On their own k-mesh, these sums have 0.24 states per eV and atom at the Fermi level.", "The resistivity times λ is 193 × 10⁻¹⁶ Ω m² along b, 373 at 13° from a and 498 at 13° from the normal to the ab plane, with a harmonic mean of 304.", "In this method it has few carriers, whose number rests on a slight overlap of the bands, so these figures are only rough.", "The remaining notes are on the crystal's structure and ground state.", "The magnetic order is undecided, since the lowest states are too close to rank with confidence.", "r²SCAN puts europium's filled 4f states too high, which often closes a gap. In that functional the crystal's electrons nearly fill whole bands, so the real one may well be a semiconductor."]}, "run_times": {"this_property": ["r²SCAN single point with band energies, 5 runs (24 atoms, 144 k-points, spin-polarised): from 65 s (bands at 43 k-points) to 4.1 min (bands at 320 k-points) on 16 vCPUs (Intel Xeon), summing to 13 min.", "BoltzTraP2, band interpolation and Boltzmann transport, 3 runs (24 atoms, 34 bands): from 9 s (43 irreducible k-points) to 11 s (314 irreducible k-points) on 4 vCPUs (Intel Xeon), summing to 29 s.", "Together these used 3.5 vCPU-hours."]}}